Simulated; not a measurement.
{"formula": "La2H4Se", "space_group": "R-3m", "property": "band gap", "method": {"name": "HSE06, without phonons or spin–orbit coupling, but for the values that name the coupling", "program": "dft", "known_error": "In our tests on 150 semiconductors to which it gave 1 to 4 eV, HSE06 missed the measured gap by 0.3 eV on average, and was up to about 1 eV too narrow in ionic ones."}, "notes": ["HSE06's band edges were sought on its k-mesh, at points where the ground state's bands lie at or near their edges, and where its own levels pointed to a narrower gap. So a place that symmetry doesn't fix is usually taken from those bands, and is only rough.", "Coordinates of k are in the reciprocal axes of the conventional cell."], "values": {"band_gap_eV": 2.87, "gap_type": "indirect", "valence_top_at": "Γ", "conduction_bottom_at": "near k = (0.1, 0.1, 0)", "least_direct_gap_eV": 2.98, "least_direct_gap_at": "Γ", "band_gap_with_spin_orbit_eV": 2.88}, "structure": {"cell": {"a": 4.054, "c": 22.741}, "sites": [["La", "6c", 0, 0, 0.2431], ["H", "6c", 0, 0, 0.1361], ["H", "6c", 0, 0, 0.4328], ["Se", "3a", 0, 0, 0]], "relaxed_in": "r²SCAN", "starting_structure": "a calculated one, made by putting other elements into a structure from the Materials Project or the Crystallography Open Database and relaxing it with the learned potential PET-OMat"}, "ground_state": {"method": "r²SCAN", "program": "dft", "energy_above_hull_meV_per_atom": 0, "band_gap_eV": 2.5, "magnetic_order": "none"}, "notes_on_the_results": {"notes": ["The gap with spin–orbit coupling is HSE06's, plus the 0.01 eV that the coupling adds to the gap in r²SCAN on this structure."]}, "run_times": {"this_property": ["HSE06 single point with band energies, 2 runs (7 atoms, 100 k-points): 10 s (bands at 3 k-points) and 11 s (bands at 1 k-point) on 16 vCPUs.", "r²SCAN+SOC single point with band energies (7 atoms, 100 k-points, with a search for the band edges over many further k-points): 8 s on 16 vCPUs (AMD EPYC).", "Together these used 7.7 vCPU-minutes.", "Of these, the runs added for a study of the band edges with spin–orbit coupling (methods run: r²SCAN+SOC) used 2.1 vCPU-minutes.", "A calculation may also rest on runs that weren't added for it."]}}